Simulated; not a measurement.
{"formula": "RbGeH3", "space_group": "P2_1/m", "property": "Bader charges", "method": {"name": "r²SCAN, with Bader's analysis of the density", "program": "our DFT code", "known_error": "In our tests on over 100 crystals, our DFT code's and VASP's mean charges of an element differed by 0.01 e in the median, and by about 0.3 e at most, in perchlorates, where our DFT code's match a calculation with all the electrons."}, "notes": ["A Bader charge is not an oxidation state: in a salt it's usually smaller, and in an alloy it also counts how the atoms share the space.", "Our own script averages the atoms' charges, and gives any maximum of the density on a bond between two like atoms of a non-metal or metalloid to those atoms.", "The remaining notes are on the crystal's structure and ground state.", "The gap in r²SCAN is typically 20 to 30% too narrow, by our tests."], "structure": {"cell": {"a": 4.961, "b": 5.593, "c": 7.283, "beta": 110.74}, "sites": [["Rb", "2e", 0.1387, 0.25, 0.2508], ["Ge", "2e", 0.3828, 0.25, 0.8187], ["H", "2e", 0.7129, 0.25, 0.8377], ["H", "4f", 0.3061, 0.0434, 0.6553]], "relaxed_in": "r²SCAN", "starting_structure": "a calculated one, made by putting other elements into a structure from the Materials Project or the Crystallography Open Database and relaxing it with the learned potential PET-OMat"}, "values": {"mean_charges_e": {"Rb": 0.83, "Ge": 0.54, "H": -0.46}, "mean_basin_volumes_Å3": {"Rb": 29.1, "Ge": 26.7, "H": 12.7}}, "ground_state": {"method": "r²SCAN", "program": "our DFT code", "energy_above_hull_meV_per_atom": 0, "magnetic_order": "none"}, "run_times": {"this_property": ["Our DFT code, r²SCAN single point with Bader charges (10 atoms, 200 k-points): 17 s on 4 vCPUs (Intel Xeon)."]}}